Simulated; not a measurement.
{"formula": "Ir4Zn2SnGe", "space_group": "P4/mmm", "property": "orbital make-up of the electronic states", "method": {"name": "r²SCAN, with Löwdin's projections of the states", "program": "our DFT code", "known_error": "In our tests on 61 crystals, our DFT code and VASP agreed within 0.05 eV on a centre and 1 point on a share nine times in ten, but another choice of orbitals often changes a share by 10 to 60% of itself, and typically moves a centre by 0.1 eV, or by 0.3 for an early metal's d and 0.7 for a metal's p."}, "notes": ["Our DFT code projects the states on free atoms' orbitals, made orthogonal by Löwdin's method, and our own script averages over energy, so counts and shares are approximate.", "A shell's centre is the mean energy of the middle 80% of its filled states, over all its element's atoms, and its marks are the means around their 10% and 90% points. Its count includes its share of the bonds, so a formally empty shell has one too.", "In our tests against measurement (in arXiv:1505.05245 and arXiv:2007.11150), r²SCAN put the d states of Zn and Cd 1.6 to 3.2 eV too high.", "Energies are from the Fermi level, and states are counted down to −12 eV, or −17 for Zn 3d, Sn 5s, Sn 5p, Ge 4s and Ge 4p. A shell may have gaps between its marks, so its centre is a mean and needn't be a level. Weight in a distant band can pull a mark far out, and the centre too.", "Densities of states are of both spins, and are converged to about 5%, except beside narrow peaks and in dips. Those at the Fermi level are averaged over about 0.1 eV, so beside a steep edge they take in its tail.", "The rest of the states lies in shells that aren't named, such as most elements' outer s, or in no orbital, as between the atoms. Most metals' empty p shells aren't projected on, so their neighbours' counts and shares take in part of that weight.", "These states are calculated without spin–orbit coupling, which would split Ir 5d and Sn 5p."], "values": {"filled_shells": {"Ir 5d": {"electrons_per_atom": 8.3, "centre_eV": -2.99, "lower_mark_eV": -6.1, "upper_mark_eV": -1.0}, "Zn 3d": {"electrons_per_atom": 10.0, "centre_eV": -7.62, "lower_mark_eV": -8.0, "upper_mark_eV": -6.5}, "Sn 5s": {"electrons_per_atom": 1.3, "centre_eV": -9.21, "lower_mark_eV": -10.8, "upper_mark_eV": -4.5}, "Sn 5p": {"electrons_per_atom": 2.9, "centre_eV": -5.09, "lower_mark_eV": -8.1, "upper_mark_eV": -1.9}, "Ge 4s": {"electrons_per_atom": 1.4, "centre_eV": -10.46, "lower_mark_eV": -12.0, "upper_mark_eV": -5.1}, "Ge 4p": {"electrons_per_atom": 2.9, "centre_eV": -5.47, "lower_mark_eV": -8.2, "upper_mark_eV": -2.1}}, "states_at_the_fermi_level_per_eV_per_atom": 0.31, "mean_states_per_eV_per_atom_in_ranges_from_the_fermi_level": {"−1.5 to 0 eV": 0.67, "−0.3 to 0 eV": 0.33, "0 to 0.3 eV": 0.25, "0 to 1.5 eV": 0.32}, "shares_at_the_fermi_level_percent": {"Ir 5d": 63, "Sn 5p": 6, "Ge 4p": 6, "Ge 4s": 3, "Sn 5s": 3, "Zn 3d": 1, "the rest": 19}, "states_at_the_fermi_level_per_eV_per_atom_of_its_element": {"Ir 5d": 0.39, "Zn 3d": 0.013, "Sn 5s": 0.071, "Sn 5p": 0.15, "Ge 4s": 0.077, "Ge 4p": 0.14}}, "structure": {"cell": {"a": 4.161, "c": 6.707}, "sites": [["Ir", "4i", 0, 0.5, 0.2324], ["Zn", "1a", 0, 0, 0], ["Zn", "1d", 0.5, 0.5, 0.5], ["Sn", "1b", 0, 0, 0.5], ["Ge", "1c", 0.5, 0.5, 0]], "relaxed_in": "r²SCAN", "starting_structure": "a calculated one from the Open Quantum Materials Database"}, "ground_state": {"method": "r²SCAN", "program": "our DFT code", "energy_above_hull_meV_per_atom": 82, "magnetic_order": "none"}, "notes_on_the_results": {"notes": ["Within 1.5 eV of the Fermi level the density of states, per eV and atom and averaged over about 0.1 eV, is highest (1.24) at the lower end of that range. Within 1.5 eV of the Fermi level it is lowest (0.23) at +0.25 eV."]}, "run_times": {"this_property": ["Our DFT code, r²SCAN single point with density of states (8 atoms, 486 k-points, 2,560-point k-mesh for the density of states): 17 s on 16 vCPUs (AMD EPYC)."]}}